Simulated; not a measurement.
{"formula": "Pd2Pt8Cu", "space_group": "C2/m", "property": "orbital make-up of the electronic states", "method": {"name": "r²SCAN, with Löwdin's projections of the states", "program": "our DFT code", "known_error": "In our tests on 61 crystals, our DFT code and VASP agreed within 0.05 eV on a centre and 1 point on a share nine times in ten, but another choice of orbitals often changes a share by 10 to 60% of itself, and typically moves a centre by 0.1 eV, or by 0.3 for an early metal's d and 0.7 for a metal's p."}, "notes": ["Our DFT code projects the states on free atoms' orbitals, made orthogonal by Löwdin's method, and our own script averages over energy, so counts and shares are approximate.", "A shell's centre is the mean energy of the middle 80% of its filled states, over all its element's atoms, and its marks are the means around their 10% and 90% points. Its count includes its share of the bonds, so a formally empty shell has one too.", "Energies are from the Fermi level, and states are counted down to −12 eV. A shell may have gaps between its marks, so its centre is a mean and needn't be a level. Weight in a distant band can pull a mark far out, and the centre too.", "Densities of states are of both spins, and are converged to about 5%, except beside narrow peaks and in dips. Those at the Fermi level are averaged over about 0.1 eV, so beside a steep edge they take in its tail.", "The rest of the states lies in shells that aren't named, such as most elements' outer s, or in no orbital, as between the atoms. Most metals' empty p shells aren't projected on, so their neighbours' counts and shares take in part of that weight.", "These states are calculated without spin–orbit coupling, which would split Pt 5d."], "values": {"filled_shells": {"Pd 4d": {"electrons_per_atom": 9.2, "centre_eV": -3.11, "lower_mark_eV": -5.8, "upper_mark_eV": -0.8}, "Pt 5d": {"electrons_per_atom": 8.9, "centre_eV": -3.28, "lower_mark_eV": -5.9, "upper_mark_eV": -0.7}, "Cu 3d": {"electrons_per_atom": 9.8, "centre_eV": -1.96, "lower_mark_eV": -3.6, "upper_mark_eV": -0.7}}, "states_at_the_fermi_level_per_eV_per_atom": 1.23, "mean_states_per_eV_per_atom_in_ranges_from_the_fermi_level": {"−1.5 to 0 eV": 1.45, "−0.3 to 0 eV": 1.12, "0 to 0.3 eV": 1.11, "0 to 1.5 eV": 0.54}, "shares_at_the_fermi_level_percent": {"Pt 5d": 74, "Pd 4d": 17, "Cu 3d": 3, "the rest": 6}, "states_at_the_fermi_level_per_eV_per_atom_of_its_element": {"Pd 4d": 1.12, "Pt 5d": 1.25, "Cu 3d": 0.46}}, "structure": {"cell": {"a": 13.347, "b": 5.495, "c": 4.706, "beta": 90.11}, "sites": [["Pd", "4i", 0.1622, 0, 0.8292], ["Pt", "4g", 0, 0.2529, 0], ["Pt", "4i", 0.3397, 0, 0.1763], ["Pt", "8j", 0.1632, 0.2523, 0.3319], ["Cu", "2c", 0, 0, 0.5]], "relaxed_in": "r²SCAN", "starting_structure": "a calculated one from the Alexandria database"}, "ground_state": {"method": "r²SCAN", "program": "our DFT code", "energy_above_hull_meV_per_atom": 83, "magnetic_order": "none"}, "notes_on_the_results": {"notes": ["Within 1.5 eV of the Fermi level the density of states, per eV and atom and averaged over about 0.1 eV, is highest (1.88) at the lower end of that range. Within 1.5 eV of the Fermi level it is lowest (0.27) at +1.15 eV."]}, "run_times": {"this_property": ["Our DFT code, r²SCAN single point with density of states (11 atoms, 392 k-points, 2,366-point k-mesh for the density of states): 69 s on 16 vCPUs (Intel Xeon)."]}}